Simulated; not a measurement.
{"formula": "Y3Pd5", "space_group": "Cmcm", "property": "relaxed structure and formation energy", "method": {"name": "r²SCAN", "program": "dft", "known_error": "On alloys and other crystals with few anions or none in our tests, it missed measured formation enthalpies by 0.05 eV per atom and volumes by 1.5% on average. Its competing phases and elements may have used one too. Put on one zero, their energies agreed within 0.13 meV per atom in nine of ten, but about one magnetic run in fifty ended in another state."}, "notes": ["A learned potential took the relaxation's first steps, and DFT finished it. No distortion of lower symmetry was looked for, except any that an order of spins or orbitals brings, so the crystal may be unstable against one.", "The hull is built from a list of measured and predicted phases of these elements, in the same method. Most of those were relaxed by a learned potential and then loosely by DFT, which in a few left the potential's cell as it was.", "In our tests the cohesive energies of 22 transition metals missed by 0.4 eV per atom on average, and a compound carries its elements' errors in proportion.", "The states at the Fermi level are averaged over about 0.1 eV.", "A label such as Y1 counts that element's sites, in the structure's order."], "structure": {"cell": {"a": 9.173, "b": 7.137, "c": 9.598}, "sites": [["Y", "4c", 0, 0.1212, 0.25], ["Y", "8e", 0.2975, 0, 0], ["Pd", "4c", 0, 0.5199, 0.25], ["Pd", "8f", 0, 0.1865, 0.548], ["Pd", "8g", 0.2221, 0.7806, 0.25]], "relaxed_in": "r²SCAN", "before_relaxation": {"source": "a calculated one from the Open Quantum Materials Database", "space_group": "Cmcm", "cell": {"a": 9.188, "b": 7.14, "c": 9.623}, "sites": [["Y", "4c", 0, 0.1173, 0.25], ["Y", "8e", 0.2969, 0, 0], ["Pd", "4c", 0, 0.5174, 0.25], ["Pd", "8f", 0, 0.1882, 0.5465], ["Pd", "8g", 0.2231, 0.781, 0.25]]}}, "values": {"formation_energy_eV_per_atom": -0.93, "energy_above_hull_meV_per_atom": 0, "cohesive_energy_eV_per_atom": 5.04, "band_gap_eV": 0.0, "states_at_fermi_level_per_eV_per_atom": 0.35, "unenhanced_sommerfeld_coefficient_mJ_per_K2_per_mol_of_atoms": 0.83, "density_g_per_cm3": 8.44, "volume_Å3_per_atom": 19.64, "magnetic_order": "none", "dimensions_of_bonding": 3, "is_polar": false, "nearest_neighbours_Å": {"Pd–Pd": 2.76, "Y–Pd": 2.79}, "neighbours": {"Y1": "9 Pd at 2.79 to 3.17 Å", "Y2": "10 Pd at 2.94 to 3.13 Å and 5 Y (2 at 3.67, 1 at 3.72 and 2 at 3.74 Å)", "Pd1": "6 Pd (2 at 2.76, 2 at 2.85 and 2 at 3.07 Å) and 5 Y (1 at 2.85 and 4 at 3.04 Å)", "Pd2": "4 Pd (3 at 2.82 and 1 at 2.85 Å) and 6 Y at 2.90 to 3.07 Å", "Pd3": "4 Pd (1 at 2.76, 2 at 2.82 and 1 at 3.07 Å) and 6 Y at 2.79 to 3.17 Å"}, "lowest_mixture_of_other_formulas": [{"formula": "Y3Pd4", "space_group": "R-3", "share_of_atoms": 0.7, "formation_energy_eV_per_atom": -0.933, "structure_is_from": "the Materials Project"}, {"formula": "YPd3", "space_group": "Pm-3m", "share_of_atoms": 0.3, "formation_energy_eV_per_atom": -0.883, "structure_is_from": "the Materials Project"}], "energy_above_that_mixture_meV_per_atom": -12}, "notes_on_the_results": {"notes": ["The formation energy is relative to hcp Y (ferromagnetic in r²SCAN, unlike the real metal; the moments lower it by about 40 meV per atom) and fcc Pd (ferromagnetic in r²SCAN, unlike the real metal; the moments lower it by about 10 meV per atom).", "Another structure of this formula, one built by analogy with a form of Ce₃Pd₅, in space group P-62m, lies 25 meV per atom above the crystal.", "The relaxed crystal is itself among the listed phases, one from Alexandria.", "No lower state came from starting with parallel spins."]}, "run_times": {"relaxation_and_ground_state": ["r²SCAN single point, 2 runs (16 atoms): 15 s (108 k-points, light settings) and 18 s (32 k-points, spin-polarised) on 4 vCPUs.", "r²SCAN single point, 3 runs (16 atoms): from 7 s (108 k-points, spin-polarised, light settings) to 13 s (294 k-points) on 16 vCPUs (AMD EPYC), summing to 29 s.", "r²SCAN relaxation (16 atoms, 144 k-points, 5 steps): 8 s on 16 vCPUs (AMD EPYC).", "r²SCAN single point with band energies (16 atoms, 144 k-points, bands at 147 k-points): 21 s on 16 vCPUs (AMD EPYC).", "Together these used 18 vCPU-minutes."]}}